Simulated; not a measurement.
{"formula": "TiPd3Pt4", "space_group": "I4/mmm", "property": "Bader charges", "method": {"name": "r²SCAN, with Bader's analysis of the density", "program": "our DFT code", "known_error": "In our tests on over 100 crystals, our DFT code's and VASP's mean charges of an element differed by 0.01 e in the median, and by about 0.3 e at most, in perchlorates, where our DFT code's match a calculation with all the electrons."}, "notes": ["Sites are numbered by element in the order of the structure's list, and are given only where an element's atoms differ by 0.05 e or more.", "A Bader charge is not an oxidation state: in a salt it's usually smaller, and in an alloy it also counts how the atoms share the space.", "Our own script averages the atoms' charges, and gives any maximum of the density on a bond between two like atoms of a non-metal or metalloid to those atoms.", "Electrons between the atoms, as in an electride, count as an atom's unless the density has a maximum there.", "The values leave out spin–orbit coupling."], "values": {"mean_charges_e": {"Ti": 1.7, "Pd": -0.01, "Pt": -0.42}, "charges_of_unlike_sites_e": {"Pd1": -0.17, "Pd2": 0.07}, "mean_basin_volumes_Å3": {"Ti": 8.7, "Pd": 14.4, "Pt": 17.1}}, "structure": {"cell": {"a": 3.913, "c": 15.703}, "sites": [["Ti", "2a", 0, 0, 0], ["Pd", "2b", 0, 0, 0.5], ["Pd", "4e", 0, 0, 0.2523], ["Pt", "8g", 0, 0.5, 0.1206]], "relaxed_in": "r²SCAN", "starting_structure": "a calculated one from the Alexandria database"}, "ground_state": {"method": "r²SCAN", "program": "our DFT code", "energy_above_hull_meV_per_atom": 5, "magnetic_order": "none"}, "run_times": {"this_property": ["Our DFT code, r²SCAN single point with Bader charges (8 atoms, 800 k-points): 25 s on 4 vCPUs (AMD EPYC)."]}}